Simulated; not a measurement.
{"formula": "Mg3ZnO4", "space_group": "Pmmm", "property": "lattice thermal conductivity", "of": {"temperature_K": 600}, "method": {"name": "the phonons' Boltzmann equation with three-phonon, four-phonon and isotope scattering, and wave-like tunnelling between branches, on forces from r²SCAN", "program": "The DFT code, phono3py 4.13 and FourPhonon 1.3, with our own scripts for the force constants", "known_error": "In our test of r²SCAN near 300 K on 44 crystals that are bonded in three dimensions, it lay typically 13% above single crystals' measured values and 50% above polycrystals', and one in ten was off by a factor of 2."}, "notes": ["Mg and Zn are ordered here on sites with like surroundings, over which a real sample may mix them at random. The conductivity is the ordered model's. Scattering by disorder is left out, so the disordered alloy's may be several times lower, above all where it mixes unlike masses.", "The conductivity is a mean over directions, for the perfect lattice as it is at 0 K, whether or not that survives to this temperature.", "The force constants were fitted to the forces in 140 randomly displaced supercells, with Born charges found by perturbation theory with r²SCAN.", "The strongest bonds set the cubic forces' share, which says little of a loosely held atom.", "The carriers' medians are weighted by the heat that each mode carries, and that of the free path needn't be the product of the other two. These medians follow whichever modes still carry the heat, so more scattering can raise them.", "Branches are counted from the lowest at each wavevector.", "The phonons' mesh has 1,155 wavevectors, and a listed mode's share of the heat is that of all its equivalent wavevectors together. The modes nearest Γ also stand for the longer waves that the mesh misses, so their shares, and those of the lowest frequencies, depend on the mesh. The four-phonon rates are sampled at random, so the lifetime and share of a mode that is scattered mostly that way can be far off.", "Tunnelling between branches is in the conductivity, and is left out of the shares of the heat and of the medians.", "The grains' walls are taken to scatter every phonon. The values by axis within one grain have the bulk crystal's tunnelling.", "An element's sites are numbered in the order in which the structure lists them.", "Wavevectors q are in the reciprocal axes of the conventional cell.", "The remaining notes are on the crystal's structure and ground state.", "The gap in r²SCAN is typically 20 to 30% too narrow, by our tests."], "values": {"conductivity_W_per_m_K": 9.0, "conductivity_by_axis_W_per_m_K": {"a": 10, "b": 8.6, "c": 8.1}, "isotopically_pure_conductivity_W_per_m_K": 9.1, "conductivity_in_100_nm_grains_W_per_m_K": 5.8, "conductivity_by_axis_within_one_100_nm_grain_W_per_m_K": {"a": 7.3, "b": 5.3, "c": 4.9}, "frequency_below_which_heat_is_carried_in_100_nm_grains_cm-1": {"50%": 203, "90%": 434}, "percent_of_heat_by_the_lowest_three_branches_in_100_nm_grains": 48, "lattice_thermal_diffusivity_mm2_per_s": 2.2, "isochoric_heat_capacity_MJ_per_m3_K": 4.1, "heat_carriers": {"median_free_path_nm": 27, "median_speed_km_per_s": 5.0, "median_lifetime_ps": 5.8, "percent_of_heat_capacity_that_carries_half_the_heat": 0.27}, "frequency_below_which_heat_is_carried_cm-1": {"50%": 89, "90%": 385}, "percent_of_heat_by_frequency_cm-1": {"0 to 50": 26, "50 to 100": 30, "100 to 150": 9, "150 to 200": 3, "200 to 250": 5, "250 to 300": 7, "300 to 350": 6, "350 to 400": 4, "400 to 450": 4, "over 450": 5}, "percent_of_heat_by_branch": {"1": 16, "2": 39, "3": 13, "4": 4, "5": 3, "6": 3, "7 to 24": 23}, "modes_that_carry_the_most_heat": [{"branch": 2, "at": "q = (0, 0, 1/7)", "equivalent_wavevectors": 2, "frequency_cm-1": 44, "speed_km_per_s": 5.5, "lifetime_ps": 100, "percent_of_heat": 7.2}, {"branch": 1, "at": "q = (0, 1/11, 0)", "equivalent_wavevectors": 2, "frequency_cm-1": 40, "speed_km_per_s": 5.4, "lifetime_ps": 120, "percent_of_heat": 6.8}, {"branch": 2, "at": "q = (1/15, 0, 0)", "equivalent_wavevectors": 2, "frequency_cm-1": 41, "speed_km_per_s": 5.5, "lifetime_ps": 99, "percent_of_heat": 6.3}, {"branch": 2, "at": "q = (0, 1/11, 0)", "equivalent_wavevectors": 2, "frequency_cm-1": 40, "speed_km_per_s": 5.3, "lifetime_ps": 85, "percent_of_heat": 4.9}, {"branch": 2, "at": "q = (1/15, 0, 1/7)", "equivalent_wavevectors": 4, "frequency_cm-1": 59, "speed_km_per_s": 5.2, "lifetime_ps": 45, "percent_of_heat": 4.6}, {"branch": 2, "at": "q = (1/15, 1/11, 1/7)", "equivalent_wavevectors": 8, "frequency_cm-1": 71, "speed_km_per_s": 5.1, "lifetime_ps": 19, "percent_of_heat": 3.3}, {"branch": 1, "at": "q = (1/15, 0, 1/7)", "equivalent_wavevectors": 4, "frequency_cm-1": 59, "speed_km_per_s": 5.1, "lifetime_ps": 31, "percent_of_heat": 3.1}, {"branch": 3, "at": "q = (0, 1/11, 1/7)", "equivalent_wavevectors": 4, "frequency_cm-1": 94, "speed_km_per_s": 8.3, "lifetime_ps": 8.4, "percent_of_heat": 2.2}], "heat_capacity_weighted_anharmonic_linewidth_percent_of_frequency": 3.8, "cubic_forces_at_classical_thermal_displacements_percent_of_harmonic": 19, "four_phonon_percent_of_heat_carrying_phonons_scattering": 16, "tunnelling_percent_of_conductivity": 10}, "structure": {"cell": {"a": 2.988, "b": 4.219, "c": 5.968}, "sites": [["Mg", "1a", 0, 0, 0], ["Mg", "2t", 0.5, 0.5, 0.2501], ["Zn", "1c", 0, 0, 0.5], ["O", "1e", 0, 0.5, 0], ["O", "1g", 0, 0.5, 0.5], ["O", "2s", 0.5, 0, 0.2447]], "relaxed_in": "r²SCAN", "starting_structure": "a calculated one from the Alexandria database"}, "ground_state": {"method": "r²SCAN", "program": "dft", "energy_above_hull_meV_per_atom": 23, "magnetic_order": "none"}, "notes_on_the_results": {"notes": ["The conductivity would be 20% higher without four-phonon scattering, and unchanged in the relaxation-time approximation.", "Our own correction for the longest sound waves, which phono3py's mesh samples poorly, gives 16% of the conductivity.", "Tunnelling isn't calculated again for the mean values without four-phonon scattering, with one isotope of each element and in grains, but is held at 0.88 W/(m K).", "By the fitted force constants, the lowest optical mode at Γ is 152 cm⁻¹, moving the atoms mostly along a, with 67% of its kinetic energy on Zn, 20% on Mg (11% on Mg2) and 13% on O; and the lowest mode of the waves that double the cell, at q = (0, 0, 1/2), is 103 cm⁻¹, moving the atoms mostly along a, with 84% of its kinetic energy on Zn.", "A separate calculation of its harmonic spectrum, by frozen waves, found no imaginary mode at its own wavevectors."]}, "run_times": {"this_property": ["Drawing of randomly displaced supercells: 1 s on 4 vCPUs (AMD EPYC).", "r²SCAN single point, 142 runs: from 5 s (32 atoms, 6 k-points) to 18 s (40 atoms, 12 k-points) on 4 vCPUs (AMD EPYC), summing to 26 min.", "r²SCAN single point, 2 runs (40 atoms, 24 k-points): 10 to 11 s each on 16 vCPUs (AMD EPYC).", "r²SCAN DFPT permittivity and Born charges with their ground state (8 atoms, 120 k-points, further k-points of its own for the field's response): 16 s on 4 vCPUs (AMD EPYC).", "phono3py and FourPhonon, phonon Boltzmann transport with three-phonon scattering and randomly sampled four-phonon processes, after a fit of force constants to given forces (8 atoms, 1,155 three-phonon q-points): 3.3 min on 16 vCPUs (Intel Xeon).", "Together these used 2.7 vCPU-hours."]}}